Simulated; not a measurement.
{"compound": "Fe(CO)5", "formula": "C5FeO5", "g_per_mol": 195.9, "ligands_with_charges_guessed_from_their_bond_lengths": {"CO": "[C-]#[O+], bound by 1 C"}, "crystal": "The start is a measured structure (Donohue and Caron, 1964, Acta Crystallographica (1,1948-23,1967) 17 663; COD 2310564). As it's used here, it's in C2/c and is made of molecules, with 2 C5FeO5 in a primitive cell.", "method": "Plane-wave PAW DFT in VASP 6.6.1, at 520 eV, without spin–orbit coupling. rev-vdW-DF2 relaxed the crystal, with its cell and in its starting symmetry unless a mode at Γ proved clearly unstable, and the free molecule. r²SCAN-D4, r²SCAN+rVV10 and, in all but the dearest crystals, PBE0-D4 are single points on those structures. The compound is taken to stay this crystal and to evaporate whole: melting, other crystal forms, the loss of a ligand and decomposition weren't calculated, so a value doesn't show that it can be sublimed. Each molecule is in a cube that keeps it over 9 Å from its images, with a dipole correction. The crystal's k-mesh is 3×3×2 for its energies, in a primitive cell of 6.7×6.7×9.3 Å. PBE0's exact exchange is cut off at 7 Å in both phases. No larger or smaller molecule was tried in the vapour. Every method shares rev-vdW-DF2's harmonic vibrations. The crystal has no thermal expansion or disorder, which overstates the entropy of sublimation and the pressure. The gas is ideal, with one conformer and any mirror image. Above its melting point the real pressure is the liquid's, which is lower. The vibrations come from finite differences, of 0.015 Å in the gas and 0.015 Å in the crystal, in a cell of 88 atoms at one k-point, with Phonopy and no dipole–dipole correction. Imaginary modes count as real, and none as under 8 cm⁻¹.", "known_errors": ["In a check against measurements, rev-vdW-DF2 met our marks for enthalpies and temperatures, but missed our mark for changes between like compounds. They're mostly halides, carbonyls, cyclopentadienyls and β-diketonates, with no amide or alkoxide. Some vibrations, single points and gases' shapes were redone after its first scores.", "On 69 measured crystals the enthalpy's mean error was 13% in rev-vdW-DF2, 13% in r²SCAN-D4, 19% in r²SCAN+rVV10 and 11% in PBE0-D4, with biases of +8%, +3%, +17% and +3%. Part of that is the measurements', as two of one compound differ by 13% on average, in the 39 that have several. In rev-vdW-DF2 the change between 92 like pairs was off by 14 kJ/mol (81% of its mean size), with the right sign in 40 of the 53 changes of 10 kJ/mol or more.", "On 29, the kelvins at which a measured pressure is reached were off by 8%, 12%, 8% and 12%, in that order of methods, and the pressures by a mean 1.0, 1.6, 1.0 and 1.7 powers of ten. For the 16 metal-organics, hypothetical packings included, log10 of the calculated pressure over the measured one averaged +1.2, +1.9, +0.1 and +2.4, and 9 M(acac)3's entropies of sublimation were 12 to 20% too high, which r²SCAN+rVV10's high enthalpies offset.", "Hypothetical packings were off by 24% in 25 enthalpies and 15% in 6 temperatures, in rev-vdW-DF2. The worst temperature, ZrBr4's, was off by -44%.", "A second DFT program, our DFT code, repeated 44 early crystals' static energies on the same structures. It differed by a mean 1.5% in r²SCAN+rVV10, but was always lower in rev-vdW-DF2: by 4 to 7% for compounds with carbon, and by up to 18% for halides.", "In small crystals, 680 eV (six tested) or finer grids (five) moved the static energies by 0.6% at most. Another 3 Å on the least vacuum and the mesh's least repeat (eleven) moved them by up to 0.3%, or 2% in SbI3. A larger cell for the vibrations moved six crystals' entropies by up to 1.6%, and their lowest optical modes by up to 7%, but in 39 whose first cell had forces of over 0.04 eV/Å it moved the entropy by up to 6%, and in 17 of those a low mode by 10 to 58%. ", "For a random 30 early molecules of over 35 atoms, a longer search of the gas's shapes, from another seed, gained at most 0.6 kJ/mol (0.3% of the static energy). "], "spin": {"net_unpaired_electrons": "0", "about": "No other spin of the crystal's own molecule was calculated."}, "sublimation": [{"change": "Fe(CO)5, crystal → Fe(CO)5, gas", "static_energy_kJ_per_mol": {"rev-vdW-DF2": 55.1, "r²SCAN-D4": 58.7, "r²SCAN+rVV10": 64.6, "PBE0-D4": 59.9, "range": "9.5 kJ/mol, 16% of their mean size"}, "enthalpy_at_298_K_kJ_per_mol": {"rev-vdW-DF2": 50.3, "r²SCAN-D4": 53.8, "r²SCAN+rVV10": 59.7, "PBE0-D4": 55.1, "range": "9.4 kJ/mol, 17% of their mean size"}, "entropy_at_298_K_and_1_bar_J_per_mol_K": 178, "zero_point_change_kJ_per_mol": -2.4}], "vapour_pressure_over_the_crystal": {"°C": [-100, -50, 0, 25], "log10_Pa": {"r²SCAN-D4": [-2.1, 1.7, 4.0, 4.9], "r²SCAN+rVV10": [-3.9, 0.3, 2.9, 3.8], "PBE0-D4": [-2.4, 1.4, 3.8]}, "K_at_which_it_is_133_Pa_(1_Torr)": {"rev-vdW-DF2": 216, "r²SCAN-D4": 231, "r²SCAN+rVV10": 256, "PBE0-D4": 236, "range": "40 K, 17% of their mean size"}}, "parts_of_the_first_static_energy_kJ_per_mol": {"parting_the_rigid_molecules_in_rev-vdW-DF2": 55.3, "their_relaxing_in_the_gas_in_rev-vdW-DF2": -0.2, "the_D4_term_of_r²SCAN-D4": 35.9, "the_D4_term_of_PBE0-D4": 65.5}, "in_rev-vdW-DF2": {"mean_bonds_Å": {"measured": {"Fe–C": 1.796}, "relaxed_crystal": {"Fe–C": 1.793}, "gas": {"Fe–C": 1.794}}, "crystal": {"density_g_per_cm3": 1.884, "short_contacts_between_molecules_Å": {"O···C": 3.22, "O···O": 3.13, "C···C": 3.77, "Fe···O": 3.77}, "lowest_optical_modes_at_Γ_cm-1": "30 37 42 44 60 61 65 71 72 74 79 82", "space_group": "C2/c", "hall_symbol": "-C 2yc", "cell_Å_and_degrees": [11.656, 6.717, 9.278, 90.0, 108.109, 90.0], "fractional_sites": "Fe 0.0000 0.1627 0.7500; O 0.6380 0.8918 0.0195; O 0.7114 0.6571 0.6385; O 0.0000 0.7234 0.7500; C 0.5839 0.8013 0.9136; C 0.6288 0.6602 0.6825; C 0.0000 0.8961 0.7500"}, "gas": {"Fe(CO)5": {"search": "The learned potential OrbMol-v2 relaxed 32 shaken starts, with any groups turned, and no other isomer tried. DFT relaxed the shape that it has in the crystal's start, and the potential's lowest. They ended within 0.3 kJ/mol.", "ligand_atoms_at_bonding_distance": "Fe has 5 C", "dipole_D": 0.01, "symmetry_within_0.3_Å": {"symmetry_number": 6}, "lowest_modes_cm-1": "50 50 89 89 97 97 99 359 371 371 433 433", "structure_Å": "Fe 0.000 0.000 0.000; O -1.273 0.752 2.556; O 2.243 1.601 -1.059; O 1.911 -1.714 1.457; O -1.911 1.714 -1.457; O -0.970 -2.353 -1.496; C -0.774 0.457 1.553; C 1.363 0.973 -0.643; C 1.163 -1.043 0.886; C -1.163 1.043 -0.886; C -0.589 -1.430 -0.909"}}}, "run_times": ["r²SCAN single point on a molecule, to choose its spin, in VASP (11 atoms): 54 s on 16 vCPUs (AMD EPYC).", "rev-vdW-DF2 relaxation of a crystal and its cell in VASP (22 atoms): 245 s on 16 vCPUs (AMD EPYC).", "rev-vdW-DF2 force constants of a crystal by finite differences in VASP (88 atoms): 1,893 s on 16 vCPUs (AMD EPYC).", "phonons and free energies from the force constants, in Phonopy (22 atoms): 3 s on 4 vCPUs (AMD EPYC).", "single points on a crystal, up to r²SCAN+rVV10, in VASP (22 atoms): 178 s on 16 vCPUs (AMD EPYC).", "single points on a crystal, up to PBE0, in VASP (22 atoms): 2,083 s on 16 vCPUs (Intel Xeon).", "rev-vdW-DF2 single point on a molecule in its crystal's shape, in VASP (11 atoms): 158 s on 16 vCPUs (AMD EPYC).", "a search of a molecule's shapes, with the learned potential OrbMol-v2 (11 atoms): 24 s on 8 vCPUs (AMD EPYC).", "rev-vdW-DF2 relaxation of a molecule in VASP, 2 runs (11 atoms): 417 to 427 s each on 16 vCPUs (Intel Xeon).", "rev-vdW-DF2 force constants of a molecule by finite differences in VASP (11 atoms): 896 s on 16 vCPUs (AMD EPYC).", "single points on a molecule, up to r²SCAN+rVV10, in VASP (11 atoms): 308 s on 16 vCPUs (AMD EPYC).", "single points on a molecule, up to PBE0, in VASP (11 atoms): 207 s on 16 vCPUs (Intel Xeon)."]}